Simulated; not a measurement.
{"subject": "2H-WSe₂ with As on 1.56% of the Se sites (5.0×10²⁰ cm⁻³)", "series": ["Dopants on 1.56% of the Se sites of 2H-WSe₂ (5.0×10²⁰ cm⁻³)", "As on Se in 2H-WSe₂"], "host": {"name": "2H-WSe₂", "space_group": "P6_3/mmc", "conventional_vectors_ang": {"a": [3.3, 0.0, 0.0], "b": [-1.65, 2.858, 0.0], "c": [0.0, 0.0, 13.151]}, "about": "Its lattice was relaxed beforehand in our DFT code, with r²SCAN+rVV10. It's the bulk layered crystal, and not a monolayer. Where the cell has several layers, only one holds a dopant.", "conduction_edge_at": "0.54 of the way from Γ to K", "valence_edge_at": "Γ"}, "cell": {"about": "One neutral dopant in a periodic cell with the undoped lattice, so the dopants form an ordered array, all of them substitutional, with no pairs, clusters or compensating defects. It doesn't show whether so much can be dissolved, or how much of it would be active in a real sample. In particular, one neutral dopant can't form a negative DX centre by taking another's electron.", "formula": "W32Se63As", "nearest_dopants_apart_ang": 13.2, "vectors_ang": [[0.0, 0.0, 13.151], [13.2, 0.0, 0.0], [6.6, 11.432, 0.0]]}, "structure": {"method": "r²SCAN+rVV10 in VASP 6.6.1 (our patched build), on a k-mesh of 3×3×3, through Γ, with our own optimiser. PBEsol first relaxed 6 starts with no symmetry in a cell of 72 atoms: the dopant on its site, with its neighbours moved out or in, with a bond broken in either of two ways, and shaken. r²SCAN+rVV10 then relaxed the lowest few there, each with the symmetry that it nearly had, and the best once more with no symmetry and a bond stretched. The lowest, and up to three others that might be lower at this concentration, were then relaxed in this cell. A form with less symmetry is taken only if it's lower by about 0.03 eV. In r²SCAN+rVV10, a dopant whose valence differs from the replaced atom's began with a moment, and unless one is given lost it, or was lower without it. A hybrid's own relaxation, which wasn't run, might trap a carrier that this leaves free.", "site": "Se site, beside 3 W", "point_group": "3m", "keeps_the_site's_symmetry": true, "dopant's_move_ang": 0.04, "bonds_ang": ["W 2.542", "W 2.542", "W 2.542"], "the_replaced_atom's_bonds_ang": ["W 2.533", "W 2.533", "W 2.533"], "atoms_near_the_dopant_ang": ["As 0.000 0.000 0.000", "W -1.637 -0.945 1.700", "W 0.000 1.890 1.700", "W 1.637 -0.945 1.700", "Se 1.645 2.849 0.036", "Se -1.645 -2.849 0.036", "Se 3.290 0.000 0.036", "Se 1.645 -2.849 0.036", "Se -3.290 0.000 0.036", "Se -1.645 2.849 0.036", "Se 0.000 0.000 3.377", "Se 0.000 1.903 -3.195", "Se -1.648 -0.952 -3.195", "Se 1.648 -0.952 -3.195", "W 3.306 1.909 1.698", "W 0.000 -3.818 1.698", "W -3.306 1.909 1.698"]}, "lattice_strain": {"method": "r²SCAN+rVV10 in VASP 6.6.1 (our patched build): the doped cell's stress, less the undoped cell's and corrected for the plane waves' cutoff and the forces left on its atoms, over the host's stiffness. This is the strain that would free the cell, to first order, averaged over the dopant's orientations. It includes the free carriers' own effect. The bands below are at the undoped lattice, and the gap's further change is the undoped host's under this strain, in r²SCAN+rVV10.", "known_error": "Against measured lattices, for 17 dopants in Si, Ge, diamond, GaAs, GaSb and two oxides, the median error in the strain over the dopants' density was 0.25 Å³, or 9%, with every sign right, which passed our check. In those oxides, Nb's in SrTiO₃ was 1% too large, and Sn's in In₂O₃ 37% too small. It has no layered host. ", "mean_linear_strain_percent": -0.106, "by_axis_percent": {"across c": 0.119, "along c": -0.557}, "linear_strain_over_the_dopants'_density_ang3": -2.11, "gap's_further_change_eV": -0.028}, "bands": {"method": "Each method is a self-consistent run in VASP 6.6.1 (our patched build) on the structure above, with a Gaussian smearing of 0.08 eV and no spin–orbit coupling. Our own script unfolds its orbitals by projecting them on the host's Bloch states. A doped cell's band edge is where most of the weight of the host's edge state has gone, so the dopant's own states may lie in the gap beyond it. Where the dopant splits degenerate states, an edge or valley is the mean of those that fold onto one k-point of the cell. Changes are from the same cell with no dopant, and an edge's own shift is against the mean potential at the cores of the host's atoms beyond the dopant's neighbours. A share on an atom is that of the weight within all the atoms' spheres. Carriers count as free where over half of their orbital (or 35%, if that gives a whole number of them) lies on the host's few states nearest the edge, or nearly all on its nearest dozen, and the edge itself holds some. Two filled orbitals that share one such state evenly count as one. The plane waves reach 330 eV, with the PAW files As_GW, Se_GW and W_sv. The undoped host's Fermi surface for that many carriers comes from fine k-meshes of its primitive cell, in the same method, at 0 K, and gives the rigid bands' values. The unfolded band's shift and slope at 4 pairs of k-points then give the values with the dopant, and those with the same carriers in a uniform background in its place. Those points lie away from the array's Bragg planes, on HSE06's surface for the nearest of 0.5, 1, 2 or 3 carriers in the cell. An ordered array also slows an orbital just by mixing in the host's states that it folds nearby, as a random alloy wouldn't. So the slope is divided by that which the same mixture of up to 14 of the nearest would have in the rigid bands. The Fermi level and the edges keep the array's repulsion between those states, except among nearly level ones, whose mean is taken. The optical mass is ne²/ε₀ωp², with ωp unscreened, so a measured plasma edge lies lower by about √ε∞. It has no enhancement by phonons. None of these functionals has the carriers' dynamical screening, which narrows a real doped crystal's gap, and only the hybrid has part of their exchange. The array folds host states near the valence edge onto each other, and the dopant's self-consistent potential mixes them. The scattering potential is the root-mean-square matrix element between those that first become nearly level, about 0.27 eV from the edge and 0.95 Å⁻¹ apart, times the cell's volume. Where a second band is nearly level at the same wavevector, the mean includes the element with it too, which may be zero by symmetry. In the Born approximation the rate of scattering between them goes as its square. It isn't a mobility, and says nothing of scattering between other states. It's left out where the dopant mixes them strongly with further levels.", "known_error": "The masses missed our check against measured plasma energies: for 10 pairs of host and dopant, HSE06's median error was 32%, and the meta-GGAs' 19 to 34%. In HSE06, Mo in In₂O₃ got no mass, and counts as a miss. P in Ge was within 1%, Sn in In₂O₃ about 10% too light, C in GaAs 45% too heavy, and Nb in SrTiO₃ 65% too light. Two labs' masses for Al in ZnO themselves differ by a factor of 1.8. The rise of the absorption edge, or of the Fermi level over the valence edge, missed our check: for 10 donors in oxides and GaN, HSE06's was always above the measured one, by a median of 0.24 eV, or 82%, and the meta-GGAs' by 0.23 to 0.29 eV. It had the right order in 39 of the 41 pairs of one lab's samples that differ by over 0.05 eV. The gap's narrowing by carriers missed our check: for Si in β-Ga₂O₃ and Zn in GaAs, HSE06 gave only about 12% of that inferred from measurements, and the meta-GGAs about 5%. In our tests on F in ZnO and Al in Si, a cutoff of 620 eV with finer grids moved the meta-GGAs' change of gap, Fermi level and mass by at most 1%. For Al in 54 atoms of Si, a finer k-mesh moved HSE06's by 3%, 1% and under 1%. The array's shape matters. For 147 dopants in two shapes of cell, scaled to one concentration, r²SCAN's change of gap differed by a median of 0.012 eV (28% of it), and for one in ten by over 0.04 eV, or more than its own size. Between two shapes of cell, for 120 donors and acceptors in r²SCAN, the dopant's effect on the Fermi level differed by a median of 0.006 eV (2% of its depth), and for one in ten by over 0.04 eV (9%). Its effect on the mass differed by under 4% of the mass for nine in ten. ", "r²SCAN, a meta-GGA": {"k_mesh": "4×4×4, shifted off Γ", "spin": "It was run without spin.", "outcome": "Each dopant gives 1 free hole to the host's valence band, or 5.0×10²⁰ cm⁻³.", "undoped_gap_eV": 1.136, "gap_change_eV": -0.037, "conduction_edge": {"shift_eV": 0.021, "weight_kept_percent": 99, "on_the_dopant_percent": 0.2}, "valence_edge": {"shift_eV": 0.058, "weight_kept_percent": 96, "on_the_dopant_percent": 2.0}, "next_valleys": [{"band": "conduction", "at": "0.25 of the way from K to H", "from_the_edge_when_undoped_eV": 0.255, "change_eV": -0.004}, {"band": "valence", "at": "K", "from_the_edge_when_undoped_eV": 0.225, "change_eV": -0.024}], "free_holes": {"with_the_dopant": {"fermi_level_below_the_valence_edge_eV": 0.227, "fermi_level_below_the_conduction_edge_eV": 1.327, "optical_mass_in_electron_masses": 0.905, "unscreened_plasma_energy_eV": 0.876}, "undoped_in_a_uniform_background": {"gap_change_eV": 0.007, "fermi_level_below_the_valence_edge_eV": 0.257, "optical_mass_in_electron_masses": 0.856, "unscreened_plasma_energy_eV": 0.901}, "undoped_with_rigid_bands": {"fermi_level_below_the_valence_edge_eV": 0.258, "optical_mass_in_electron_masses": 0.852, "optical_mass_by_axis": {"across c": 0.776, "along c": 1.06}, "unscreened_plasma_energy_eV": 0.903, "states_at_the_fermi_level_per_eV_cm3": 4.2e+21}, "rigid_bands'_change_with_spin_orbit_coupling": {"fermi_level's_depth_eV": -0.053, "optical_mass_percent": -15}}, "band_at_the_fermi_surface": {"slope_over_the_undoped_band's": 0.94, "at_each_pair_of_k_points": [0.95, 0.94, 0.93, 0.94], "with_only_the_seven_nearest_put_down_to_the_array": 0.92, "with_the_array's_own_slowing": 0.76, "weight_kept_percent": 79, "on_the_dopant_percent": 3.3, "mostly_in_its_shell": "p", "on_the_replaced_atom_when_undoped_percent": 0.4}, "scattering_potential_for_holes_eV_ang3": 8.0}, "TASK, a meta-GGA made for band gaps": {"k_mesh": "4×4×4, shifted off Γ", "spin": "It was run without spin.", "outcome": "Each dopant gives 1 free hole to the host's valence band, or 5.0×10²⁰ cm⁻³.", "undoped_gap_eV": 1.395, "gap_change_eV": -0.046, "conduction_edge": {"shift_eV": 0.02, "weight_kept_percent": 98, "on_the_dopant_percent": 0.2}, "valence_edge": {"shift_eV": 0.066, "weight_kept_percent": 96, "on_the_dopant_percent": 1.9}, "next_valleys": [{"band": "conduction", "at": "0.25 of the way from K to H", "from_the_edge_when_undoped_eV": 0.096, "change_eV": 0.0}, {"band": "valence", "at": "K", "from_the_edge_when_undoped_eV": 0.222, "change_eV": -0.025}], "free_holes": {"with_the_dopant": {"fermi_level_below_the_valence_edge_eV": 0.232, "fermi_level_below_the_conduction_edge_eV": 1.582, "optical_mass_in_electron_masses": 0.845, "unscreened_plasma_energy_eV": 0.907}, "undoped_in_a_uniform_background": {"gap_change_eV": 0.003, "fermi_level_below_the_valence_edge_eV": 0.265, "optical_mass_in_electron_masses": 0.809, "unscreened_plasma_energy_eV": 0.927}, "undoped_with_rigid_bands": {"fermi_level_below_the_valence_edge_eV": 0.265, "optical_mass_in_electron_masses": 0.807, "optical_mass_by_axis": {"across c": 0.729, "along c": 1.03}, "unscreened_plasma_energy_eV": 0.928, "states_at_the_fermi_level_per_eV_cm3": 4.3e+21}}, "band_at_the_fermi_surface": {"slope_over_the_undoped_band's": 0.96, "at_each_pair_of_k_points": [0.96, 0.96, 0.95, 0.96], "with_only_the_seven_nearest_put_down_to_the_array": 0.93, "with_the_array's_own_slowing": 0.77, "weight_kept_percent": 78, "on_the_dopant_percent": 3.2, "mostly_in_its_shell": "p", "on_the_replaced_atom_when_undoped_percent": 0.4}, "scattering_potential_for_holes_eV_ang3": 9.0}, "LAK, a meta-GGA made for gaps and bonding": {"k_mesh": "4×4×4, shifted off Γ", "spin": "It was run without spin.", "outcome": "Each dopant gives 1 free hole to the host's valence band, or 5.0×10²⁰ cm⁻³.", "undoped_gap_eV": 1.201, "gap_change_eV": -0.041, "conduction_edge": {"shift_eV": 0.023, "weight_kept_percent": 99, "on_the_dopant_percent": 0.2}, "valence_edge": {"shift_eV": 0.063, "weight_kept_percent": 97, "on_the_dopant_percent": 1.9}, "next_valleys": [{"band": "conduction", "at": "0.25 of the way from K to H", "from_the_edge_when_undoped_eV": 0.263, "change_eV": -0.001}, {"band": "valence", "at": "K", "from_the_edge_when_undoped_eV": 0.223, "change_eV": -0.02}], "free_holes": {"with_the_dopant": {"fermi_level_below_the_valence_edge_eV": 0.236, "fermi_level_below_the_conduction_edge_eV": 1.396, "optical_mass_in_electron_masses": 0.852, "unscreened_plasma_energy_eV": 0.903}, "undoped_in_a_uniform_background": {"gap_change_eV": 0.001, "fermi_level_below_the_valence_edge_eV": 0.265, "optical_mass_in_electron_masses": 0.81, "unscreened_plasma_energy_eV": 0.926}, "undoped_with_rigid_bands": {"fermi_level_below_the_valence_edge_eV": 0.264, "optical_mass_in_electron_masses": 0.809, "optical_mass_by_axis": {"across c": 0.751, "along c": 0.955}, "unscreened_plasma_energy_eV": 0.927, "states_at_the_fermi_level_per_eV_cm3": 4.2e+21}}, "band_at_the_fermi_surface": {"slope_over_the_undoped_band's": 0.95, "at_each_pair_of_k_points": [0.96, 0.95, 0.94, 0.95], "with_only_the_seven_nearest_put_down_to_the_array": 0.93, "with_the_array's_own_slowing": 0.78, "weight_kept_percent": 80, "on_the_dopant_percent": 3.1, "mostly_in_its_shell": "p", "on_the_replaced_atom_when_undoped_percent": 0.4}, "scattering_potential_for_holes_eV_ang3": 9.0}, "no_result": {"HSE06": "It wasn't run in this cell."}, "agreement": "The methods agree on the number of free carriers. At the undoped lattice the gap narrows in r²SCAN, TASK and LAK. Against the rigid bands', the optical mass changes by no more than 8% in r²SCAN, TASK and LAK."}, "run_times": ["PBEsol relaxation of a doped cell in VASP, 6 runs (72 atoms): 374 to 1,446 s each on 8 vCPUs (AMD EPYC, Intel Xeon).", "r²SCAN+rVV10 relaxation of a doped cell in VASP, 3 runs (72 to 96 atoms): 1,618 to 2,140 s each on 32 vCPUs (AMD EPYC, Intel Xeon).", "r²SCAN bands of the doped cell in VASP (96 atoms): 1,475 s on 32 vCPUs (AMD EPYC).", "r²SCAN+rVV10 stress of the doped cell in VASP (96 atoms): 1,449 s on 32 vCPUs (AMD EPYC).", "r²SCAN+rVV10 stress of the undoped cell in VASP (96 atoms): 1,237 s on 32 vCPUs (AMD EPYC).", "r²SCAN bands of the undoped cell in VASP (96 atoms): 1,706 s on 32 vCPUs (AMD EPYC).", "r²SCAN bands of the undoped cell with carriers in a uniform background in VASP (96 atoms): 1,156 s on 32 vCPUs (Intel Xeon).", "TASK bands of the doped cell in VASP (96 atoms): 1,765 s on 32 vCPUs (AMD EPYC).", "TASK bands of the undoped cell in VASP (96 atoms): 1,294 s on 32 vCPUs (Intel Xeon).", "TASK bands of the undoped cell with carriers in a uniform background in VASP (96 atoms): 844 s on 32 vCPUs (Intel Xeon).", "LAK bands of the doped cell in VASP (96 atoms): 1,768 s on 32 vCPUs (AMD EPYC).", "LAK bands of the undoped cell in VASP (96 atoms): 1,662 s on 32 vCPUs (AMD EPYC).", "LAK bands of the undoped cell with carriers in a uniform background in VASP (96 atoms): 1,701 s on 32 vCPUs (AMD EPYC)."]}